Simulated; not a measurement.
{"formula": "BaSr3Ca2Mo2O12", "space_group": "R3m", "property": "Bader charges", "method": {"name": "r²SCAN, with Bader's analysis of the density", "program": "our DFT code", "known_error": "In our tests on over 100 crystals, our DFT code's and VASP's mean charges of an element differed by 0.01 e in the median, and by about 0.3 e at most, in perchlorates, where our DFT code's match a calculation with all the electrons."}, "notes": ["A Bader charge is not an oxidation state: in a salt it's usually smaller, and in an alloy it also counts how the atoms share the space.", "Our own script averages the atoms' charges, and gives any maximum of the density on a bond between two like atoms of a non-metal or metalloid to those atoms.", "The remaining notes are on the crystal's structure and ground state.", "The gap in r²SCAN is typically 20 to 30% too narrow, by our tests."], "values": {"mean_charges_e": {"Ba": 1.6, "Sr": 1.66, "Ca": 1.55, "Mo": 2.9, "O": -1.29}, "mean_basin_volumes_Å3": {"Ba": 22.8, "Sr": 17.9, "Ca": 10.4, "Mo": 8.1, "O": 14.3}}, "structure": {"cell": {"a": 5.842, "c": 28.94}, "sites": [["Ba", "3a", 0, 0, -0.0011], ["Sr", "3a", 0, 0, 0.2416], ["Sr", "3a", 0, 0, 0.4948], ["Sr", "3a", 0, 0, 0.7472], ["Ca", "3a", 0, 0, 0.1242], ["Ca", "3a", 0, 0, 0.6242], ["Mo", "3a", 0, 0, 0.3753], ["Mo", "3a", 0, 0, 0.8747], ["O", "9b", 0.1568, 0.8432, 0.3394], ["O", "9b", 0.1559, 0.8441, 0.8376], ["O", "9b", 0.1798, 0.8202, 0.58], ["O", "9b", 0.1822, 0.8178, 0.0823]], "relaxed_in": "r²SCAN", "starting_structure": "a calculated one from the Materials Project"}, "ground_state": {"method": "r²SCAN", "program": "our DFT code", "energy_above_hull_meV_per_atom": 52, "magnetic_order": "none"}, "run_times": {"this_property": ["Our DFT code, r²SCAN single point with Bader charges (20 atoms, 196 k-points): 34 s on 4 vCPUs (AMD EPYC)."]}}